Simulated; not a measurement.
{"formula": "SrPt2Bi2", "space_group": "P2_1/m", "property": "relaxed structure and formation energy", "method": {"name": "r²SCAN+rVV10", "program": "dft"}, "notes": ["A learned potential took the relaxation's first steps, and DFT finished it. No distortion of lower symmetry was looked for, except any that an order of spins or orbitals brings, so the crystal may be unstable against one.", "The hull is built from a list of measured and predicted phases of these elements, in the same method. Most of those were relaxed by a learned potential and then loosely by DFT, which in a few left the potential's cell as it was.", "In our tests the cohesive energies of 22 transition metals missed by 0.4 eV per atom on average, and a compound carries its elements' errors in proportion.", "Without spin–orbit coupling, which lowers free atoms of Tl, Pb, Bi and Po, the cohesive energy is too high.", "The states at the Fermi level are averaged over about 0.1 eV.", "A label such as Pt1 counts that element's sites, in the structure's order.", "The formation energy is relative to fcc Sr (ferromagnetic in r²SCAN+rVV10, unlike the real metal; the moments lower that metal by about 8 meV per Sr atom), fcc Pt and rhombohedral Bi."], "caution": "Some of these results are doubtful; see the notes after them.", "values": {"formation_energy_eV_per_atom": -0.617, "energy_above_hull_meV_per_atom": 25, "cohesive_energy_eV_per_atom": 4.47, "band_gap_eV": 0.0, "states_at_fermi_level_per_eV_per_atom": 0.4, "unenhanced_sommerfeld_coefficient_mJ_per_K2_per_mol_of_atoms": 0.95, "density_g_per_cm3": 11.81, "volume_Å3_per_atom": 25.19, "magnetic_order": "none", "formation_energy_with_spin_orbit_eV_per_atom": -0.531, "band_gap_with_spin_orbit_eV": 0.0, "states_at_fermi_level_with_spin_orbit_per_eV_per_atom": 0.41, "dimensions_of_bonding": 3, "is_polar": false, "nearest_neighbours_Å": {"Pt–Bi": 2.72, "Sr–Pt": 3.14}, "neighbours": {"Sr": "7 Pt at 3.14 to 3.82 Å and 9 Bi at 3.56 to 3.87 Å", "Pt1": "5 Bi at 2.72 to 2.83 Å and 4 Sr (2 at 3.66 and 2 at 3.82 Å)", "Pt2": "4 Bi (3 at 2.79 and 1 at 2.80 Å), 2 Pt at 2.91 Å and 3 Sr (1 at 3.14 and 2 at 3.46 Å)", "Bi1": "5 Pt (1 at 2.72, 3 at 2.79 and 1 at 2.80 Å), 5 Sr (2 at 3.60, 1 at 3.80 and 2 at 3.81 Å) and 2 Bi at 3.80 Å", "Bi2": "4 Pt (2 at 2.76, 1 at 2.80 and 1 at 2.83 Å), 4 Bi (2 at 3.46 and 2 at 3.47 Å) and 4 Sr (2 at 3.56, 1 at 3.70 and 1 at 3.87 Å)"}, "lowest_mixture_of_other_formulas": [{"formula": "PtBi2", "space_group": "Pbca", "share_of_atoms": 0.4, "formation_energy_eV_per_atom": -0.274, "structure_is_from": "the Materials Project"}, {"formula": "SrPtBi", "space_group": "Pnma", "share_of_atoms": 0.4, "formation_energy_eV_per_atom": -0.868, "structure_is_from": "Alexandria"}, {"formula": "SrPt2", "space_group": "Fd-3m", "share_of_atoms": 0.2, "formation_energy_eV_per_atom": -0.928, "structure_is_from": "the Materials Project"}], "energy_above_that_mixture_meV_per_atom": 25}, "measured": ["Measured on SrPt2Bi2 (CaBe2Ge2 type, P4/nmm): band gap 0 eV (a metal, no gap)."], "structure": {"cell": {"a": 5.047, "b": 4.74, "c": 10.555, "beta": 94.17}, "sites": [["Sr", "2e", 0.2361, 0.25, 0.2401], ["Pt", "2e", 0.2666, 0.25, 0.6265], ["Pt", "2e", 0.8322, 0.25, 0.9989], ["Bi", "2e", 0.3142, 0.25, 0.8845], ["Bi", "2e", 0.752, 0.25, 0.5078]], "relaxed_in": "r²SCAN+rVV10", "before_relaxation": {"source": "a calculated one, made by putting other elements into a structure from the Materials Project or the Crystallography Open Database and relaxing it with the learned potential PET-OMat", "space_group": "P2_1/m", "cell": {"a": 5.147, "b": 4.843, "c": 10.602, "beta": 95.04}, "sites": [["Sr", "2e", 0.2281, 0.25, 0.2426], ["Pt", "2e", 0.2786, 0.25, 0.6281], ["Pt", "2e", 0.8366, 0.25, 0.9977], ["Bi", "2e", 0.3161, 0.25, 0.8899], ["Bi", "2e", 0.7544, 0.25, 0.5055]]}}, "notes_on_the_results": {"notes": ["The values with spin–orbit coupling rest on a further run, with no atom moved. All the others leave it out. In our tests on four compounds of Pb, formation energies lay 0.12 eV per atom below measured enthalpies on average without the coupling, and 0.03 below with it. The coupling's change in the states at the Fermi level is only rough, above all near a band's edge, since its tetrahedra aren't corrected for the bands' curvature.", "Learned potentials relaxed some other structures of this formula and put them higher, and DFT didn't calculate them, so one may still be lower.", "No lower state came from starting with parallel spins."], "on_the_method": {"known_error": "On compounds with a large volume per atom in our tests, it missed measured formation enthalpies by 0.06 eV per atom and volumes by 1.7% on average. Its competing phases and elements may have used any of our builds. Put on one zero, their energies agreed within 0.13 meV per atom in nine of ten, but about one magnetic run in fifty ended in another state."}}, "run_times": {"relaxation_and_ground_state": ["r²SCAN+rVV10 single point, 2 runs (10 atoms): 14 s (40 k-points, spin-polarised) and 14 s (144 k-points, light settings) on 4 vCPUs (AMD EPYC).", "r²SCAN+rVV10 single point, 3 runs (10 atoms): from 7 s (144 k-points, spin-polarised, light settings) to 11 s (360 k-points) on 16 vCPUs (AMD EPYC), summing to 27 s.", "r²SCAN+rVV10 relaxation (10 atoms, 144 k-points, 6 steps): 15 s on 16 vCPUs (AMD EPYC).", "r²SCAN+rVV10 single point with band energies (10 atoms, 180 k-points, bands at 282 k-points): 15 s on 16 vCPUs (AMD EPYC).", "r²SCAN+rVV10 single point with density of states (10 atoms, 72 k-points, 576-point k-mesh for the density of states): 14 s on 16 vCPUs (AMD EPYC).", "r²SCAN+rVV10+SOC single point with density of states (10 atoms, 72 k-points, 576-point k-mesh for the density of states): 39 s on 16 vCPUs (AMD EPYC).", "Together these used 31 vCPU-minutes."]}}